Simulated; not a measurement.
{"formula": "MgCN2", "space_group": "R-3m", "property": "point defect", "of": {"defect": "interstitial Li"}, "method": {"name": "r²SCAN supercell at one k-point, searched from several starting structures in PBEsol, corrected for its size, and set against HSE06's band edges", "program": "VASP 6.6.1, with our DFT code for the band edges and the permittivity, and pydefect 0.10.1 for the correction", "known_error": "This sort of defect wasn't checked systematically, but donors' levels deeper than 0.1 eV were 0.4 eV from measured ones on average, and anion vacancies' 0.6 eV; formation energies were 0.5 eV off for Schottky and Frenkel pairs, nearly all in halides, and a like calculation of neutral oxygen vacancies was 0.8 eV off."}, "notes": ["Charges from +1 to −3 were calculated, in a supercell of 60 atoms whose images lie 9.5 Å apart. There, at one mean-value k-point, away from Γ, VASP relaxed ten defect structures with PBEsol, and then, with r²SCAN, the best at each charge that the defect held. A relaxation stops, often at its first step in the second functional, once it is predicted to gain under 4 meV more in the first or 8 meV in the second, and that gain is counted. One that runs out of steps may have up to 50 meV left. The size correction (after Kumagai and Oba) uses a static permittivity of 6.1 to 12.1 by axis.", "A charge more negative than 0 would be unusual for this defect, and isn't counted. Its last electrons may be trapped on the host's atoms beside it. Whether a charge more negative than +1 is stable isn't known, since that turns on an energy that this method can't give.", "Only its likeliest places were calculated, so a lower one may have been missed. Only the nearest neighbours are listed, so longer bonds may be left out. HSE06 often makes so wide a gap too narrow, by a few tenths of an eV or, in the widest, by over 2 eV, so levels may lie further from one edge or both than is given, and one just inside the true gap may be missed. The edges' error also passes into the formation energies of charged states, and of those with a shallow or localised carrier.", "The remaining notes are on the crystal's structure and ground state.", "The gap in r²SCAN is typically 20 to 30% too narrow, by our tests."], "caution": "Some of these results are doubtful; see the notes after them.", "values": {"host_band_gap_eV": 5.08, "stable_charges": [1], "further_charges_may_be_stable": true, "transition_levels": [], "formation_energy_with_fermi_level_at_valence_band_top_eV": {"+1": -1.23}, "formation_energy_with_fermi_level_in_mid_gap_eV": 1.31, "growth_for_these_energies": {"favours_the_defect": "most", "chemical_potentials_from_elements_at_0_K_eV": {"Li": -0.8}, "in_equilibrium_with": ["elemental C", "solid Mg₃N₂ from the Materials Project", "solid Li₂CN₂ from the Materials Project"]}}, "structure": {"cell": {"a": 3.264, "c": 14.125}, "sites": [["Mg", "3a", 0, 0, 0], ["C", "3b", 0, 0, 0.5], ["N", "6c", 0, 0, 0.4134]], "relaxed_in": "r²SCAN", "starting_structure": "a calculated one from the Materials Project"}, "ground_state": {"method": "r²SCAN", "program": "our DFT code", "energy_above_hull_meV_per_atom": 0, "magnetic_order": "none"}, "notes_on_the_results": {"notes": ["Aligned by the mean electrostatic potential, HSE06's valence-band top lies 0.53 eV below r²SCAN's, and its conduction-band bottom 0.26 eV above r²SCAN's, whose gap is 4.29 eV with the supercell's settings. Unless it is said below, a deep level stays put while those edges move, so its depth changes by that edge's shift.", "At a charge of +1, it has 3 N at 2.02 Å and 3 C at 2.04 Å. At a charge of −1, it has 2 N at 1.90 to 2.00 Å and 3 C at 2.13 to 2.22 Å, and 2 C atoms have moved 0.8 Å off their sites. At a charge of −2, with one unpaired electron and 48% of the atoms' spin on two C, it has 2 N at 1.86 to 1.96 Å and 3 C at 2.14 to 2.25 Å, and 2 C atoms have moved 0.8 to 0.9 Å off their sites. At a charge of −3, it has 4 N at 2.05 to 2.15 Å and 3 C at 2.25 to 2.45 Å, and 4 C atoms have moved 0.7 to 0.8 Å off their sites.", "From its element at 0 K, whatever else that would form, it costs 0.80 eV less.", "The following capture's numbers are only for information, and aren't settled, since the energy of one of its two charges isn't. At a charge of −1 the defect can capture a hole from the valence-band top, which frees 3.52 eV. The atoms then rearrange, by 11.1 amu^½ Å in mass-weighted distance, and give 2.40 eV to phonons, so the emission peaks at 1.12 eV. Of that relaxation, 0.33 eV is the correction for the cell's size, mostly for the ions' polarisation beyond it. The motion and its forces are only those within the cell. An atom moves by 1.5 Å or more, so that distance is too long if a like site lies nearer. By the forces that set off that motion, the phonons' mean energy is 33 meV, and so the Huang–Rhys factor is 74. That makes the band 0.66 eV wide at half its height in the cold, and 0.88 eV at 300 K. The two states' parabolas cross 0.13 eV up, which is the classical barrier to capture without light. Any error in HSE06's gap passes into these energies. This capture is at the level (0/−1), 3.52 eV above the valence-band top and 1.57 eV below the conduction-band bottom. That isn't among the levels above, since the state at a charge of 0 misses being stable by 0.09 eV where it comes nearest. In that state, with one unpaired electron and 50% of the atoms' spin on one C, it has 4 N at 1.92 to 2.23 Å and 3 C at 2.05 to 2.13 Å.", "These numbers aren't settled, and are only for information. With the Fermi level at the valence-band top, the formation energy came out at 2.47 eV at a charge of 0, 5.98 eV at −1, 10.78 eV at −2 and 15.57 eV at −3. Counted from the valence-band top, the runs put the level (+1/−1) at 3.61 eV, the level (−1/−2) at 4.79 eV and the level (−2/−3) at 4.80 eV.", "N₂ is taken as no richer than at 1000 K and 1 bar, and all else is at 0 K. With the Fermi level less than 1.23 eV above the valence-band top its energy is below zero, so it would form until it had pushed the Fermi level back.", "The remaining notes are on the crystal's structure and ground state.", "Learned potentials relaxed some other structures of this formula and put them higher, and DFT didn't calculate them, so one may still be lower."]}, "run_times": {"this_property": ["Our DFT code, r²SCAN single point (4 atoms, 196 k-points): 2 s on 4 vCPUs (AMD EPYC).", "Our DFT code, HSE06 single point with band energies (4 atoms, 108 k-points, bands at 3 k-points): 5 s on 16 vCPUs (AMD EPYC).", "Our DFT code, r²SCAN single point with band energies (4 atoms, 392 k-points, bands at 4 k-points): 2 s on 4 vCPUs (AMD EPYC).", "Our DFT code, r²SCAN DFPT Γ-point phonons, permittivity and Born charges with their ground state (4 atoms, 196 k-points, 196-point k-mesh for the density and further k-points of its own for the field's response): 5 s on 4 vCPUs (AMD EPYC).", "pydefect, finite-size charge corrections, 13 runs: 2 to 3 s each on 4 vCPUs (AMD EPYC), summing to 27 s.", "Its runs, timed or not, include those on the perfect crystal, and any on an element, but not those behind its hull of competing phases."]}}